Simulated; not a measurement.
{"formula": "YPt2Zn4", "space_group": "P4_2/mnm", "property": "optical response and colour of a metal", "method": {"name": "r²SCAN", "program": "dft", "known_error": "In our tests on 21 metals, its reflectance near 633 nm missed the measured one by 4 percentage points in the median, but by 19 to 28 in copper, TiN and AuAl₂, and in an earlier test by 38 in VN."}, "notes": ["The spectrum is that of independent particles, without local fields or spin–orbit coupling. The free electrons' damping isn't calculated, but taken as 0.1 eV. The transitions between bands are smeared by 0.1 eV, and their lifetimes, which would smooth peaks and dips, are left out.", "A reflectance is a flat surface's at normal incidence, and the colour is that of its mirror reflection in daylight. They and ε are means over polarisations. The film is free-standing and has that mean ε, and the sunlight is AM1.5G. The sphere is far smaller than the wavelength, and a value for a range is a mean over photon energy. The dip is the lowest clear local minimum from 390 to 750 nm, and its place is only rough.", "The lowest plasmon is taken as the first energy at which ε₁ rises through zero with an ε₂ under 2, or under 5 if that zero is sharp. The strongest peak of energy loss can lie far higher."], "values": {"unscreened_plasma_energy_of_free_electrons_eV": 5.18, "least_unscreened_plasma_energy_over_polarisations_eV": 4.72, "polarisation_of_plasmon_and_onset": "along c", "lowest_plasmon_eV": 6.64, "interband_onset_eV": null, "reflectance_percent": {"450 nm": 48, "550 nm": 60, "633 nm": 65, "650 nm": 64}, "permittivity_at_633_nm": {"ε1": -9.7, "ε2": 18}, "dip_in_reflectance": {"wavelength_nm": 410, "reflectance_percent": 46}, "interband_ε2": {"0.5 eV": 64, "0.75 eV": 44, "1 eV": 38, "1.25 eV": 27, "1.5 eV": 24, "2 eV": 17, "3 eV": 12, "5 eV": 5.4}, "plasmonic_quality_−ε1/ε2_at_633_nm": 0.54, "colour_CIELAB": {"L*": 81, "a*": 3, "b*": 12, "C*": 12}, "sunlight_absorbed_by_an_opaque_piece_percent": 36, "daylight_through_a_10_nm_film_percent": 31, "width_of_hyperbolic_range_eV": 0.0, "absorption_of_a_small_sphere_in_water_um2_per_um3": {"400 to 700 nm": 19, "700 to 1350 nm": 4.8}, "mean_interband_ε2_from_800_to_2500_nm": 37}, "structure": {"cell": {"a": 7.424, "c": 4.248}, "sites": [["Y", "2a", 0, 0, 0], ["Pt", "4f", 0.2848, 0.2848, 0], ["Zn", "8i", 0.1454, 0.5992, 0]], "relaxed_in": "r²SCAN", "starting_structure": "a calculated one from the Alexandria database"}, "ground_state": {"method": "r²SCAN", "program": "dft", "energy_above_hull_meV_per_atom": 0, "magnetic_order": "none"}, "notes_on_the_results": {"notes": ["The free electrons' plasma energy is 5.18 eV (4.7 across c and 6.0 along c). The plasmon is given for light polarised along c, where the crystal conducts best. With the transitions between bands, the lowest plasmon lies at 6.64 eV, where that polarisation's ε₁ rises through zero and ε₂, with the free electrons' part, is 3.6. With such a loss a zero counts only if its width is under a fifth of its energy, and this one's width is 1.23 eV. By axis, the lowest plasmons are: none under 8 eV (a zero at 2.54 eV is too damped) across c and 6.64 eV along c.", "Up to 8 eV, the mean ε₂ of the transitions between bands has a local peak of 14 at 3.2 eV. For light polarised along c, the ε₂ of the transitions between bands is already over 1 at 0.3 eV, the lowest energy that is looked at, so no onset is given. A clear window, in which it stays under 1 just above the plasmon, is looked for only where the plasmon lies under 5 eV.", "At 633 nm, by axis, ε is −6.0 + 19i across c and −17 + 16i along c. Depending on the polarisation, it reflects 60% across c and 74% along c, a contrast of 15 points by the unrounded values.", "The absorption of a small sphere of it in water has no strong, clear peak between 0.5 and 5 eV, but rises to 92 μm² per μm³ by 5 eV. The sphere's plasmon needs ε₁ near −3.5 and a small ε₂.", "From 2.54 eV to 3.20 eV, ε₁ is negative for one polarisation and positive for another, and that is the widest of several such stretches. But to count as hyperbolic it has to be larger in size than ε₂ in both, and no such range is 0.05 eV wide. Within that stretch it comes nearest at 3.08 eV, where ε is 1.1 + 14i across c and −1.8 + 11i along c."]}, "run_times": {"this_property": ["r²SCAN single point with independent-particle optics (14 atoms, 250 k-points, 198 bands, k·p interpolation between the k-points): 2.5 min on 4 vCPUs (AMD EPYC)."]}}